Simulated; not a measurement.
{"formula": "CsPbFe2Cl8", "space_group": "P-1", "property": "relaxed structure and formation energy", "method": {"name": "r²SCAN+U+rVV10 (U = 2.5 eV on Fe)", "program": "dft", "known_error": "On oxides and halides with a U in our tests, it missed measured formation enthalpies by 0.03 eV per atom and volumes by 2% on average. Its competing phases and elements may have used any of our builds. Put on one zero, their energies agreed within 0.13 meV per atom in nine of ten, but about one magnetic run in fifty ended in another state."}, "notes": ["A learned potential took the relaxation's first steps, and DFT finished it. No distortion of lower symmetry was looked for, except any that an order of spins or orbitals brings, so the crystal may be unstable against one.", "The values with spin–orbit coupling rest on a further run, with no atom moved and the spins started along c. All the others leave it out. In our tests on four compounds of Pb, formation energies lay 0.12 eV per atom below measured enthalpies on average without the coupling, and 0.03 below with it.", "The hull is built from a list of measured and predicted phases of these elements, in the same method. Most of those were relaxed by a learned potential and then loosely by DFT, which in a few left the potential's cell as it was.", "The energies of the metals with a U, and of O₂, F₂ and Cl₂, each have a shift that is fitted to measured formation enthalpies.", "The states at the Fermi level are averaged over about 0.1 eV.", "A label such as Cl1 counts that element's sites, in the structure's order.", "The formation energy is relative to bcc Cs, fcc Pb, Fe's fitted energy and Cl₂'s fitted energy.", "Our list of phases has no other structure of this formula, so none was compared.", "r²SCAN+U+rVV10 can choose the wrong magnetic order, or give one to a crystal that really has none.", "With a U, an order of the d orbitals can distort a crystal far more than it really does."], "caution": "Some of these results are doubtful; see the notes after them.", "structure": {"cell": {"a": 6.106, "b": 6.364, "c": 10.18, "alpha": 82.88, "beta": 81.07, "gamma": 72.28}, "sites": [["Cs", "1a", 0, 0, 0], ["Pb", "1b", 0, 0, 0.5], ["Fe", "2i", 0.4282, 0.4009, 0.2778], ["Cl", "2i", 0.1798, 0.6919, 0.7205], ["Cl", "2i", 0.2884, 0.7762, 0.2748], ["Cl", "2i", 0.299, 0.2753, 0.4848], ["Cl", "2i", 0.3787, 0.2829, 0.0914]], "relaxed_in": "r²SCAN+U+rVV10 (U = 2.5 eV on Fe)", "before_relaxation": {"source": "a calculated one from the Alexandria database", "space_group": "C2/m", "cell": {"a": 10.934, "b": 7.514, "c": 10.453, "beta": 97.56}, "sites": [["Cs", "2a", 0, 0, 0], ["Pb", "2c", 0, 0, 0.5], ["Fe", "4i", 0.3936, 0, 0.715], ["Cl", "4i", 0.2677, 0, 0.5265], ["Cl", "4i", 0.3118, 0, 0.8973], ["Cl", "8j", 0.0174, 0.2562, 0.7133]]}}, "values": {"formation_energy_eV_per_atom": -1.326, "energy_above_hull_meV_per_atom": 102, "band_gap_eV": 0.0, "states_at_fermi_level_per_eV_per_atom": 0.63, "unenhanced_sommerfeld_coefficient_mJ_per_K2_per_mol_of_atoms": 1.48, "density_g_per_cm3": 3.29, "volume_Å3_per_atom": 30.91, "magnetic_order": "ferromagnetic", "kind_of_order_is_decided_in_this_method": false, "net_moment_μB_per_formula_unit": 9.0, "formation_energy_with_spin_orbit_eV_per_atom": -1.3, "band_gap_with_spin_orbit_eV": 0.0, "states_at_fermi_level_with_spin_orbit_per_eV_per_atom": 0.61, "dimensions_of_bonding": 3, "is_polar": false, "nearest_neighbours_Å": {"Fe–Cl": 2.22, "Pb–Cl": 2.87, "Cs–Cl": 3.46}, "neighbours": {"Cs": "8 Cl at 3.46 to 3.70 Å", "Pb": "6 Cl (2 at 2.87, 2 at 2.90 and 2 at 2.91 Å) [PbCl₆ octahedron, angles 79 to 101°]", "Fe": "4 Cl at 2.22 to 2.29 Å [FeCl₄ tetrahedron, angles 103 to 123°]", "Cl1 and Cl2": "1 Fe at 2.28 to 2.29 Å, 1 Pb at 2.90 to 2.91 Å (Fe–Cl–Pb 116 to 123°) and 1 Cs at 3.46 to 3.50 Å", "Cl3": "1 Fe at 2.27 Å and 1 Pb at 2.87 Å (Fe–Cl–Pb 117°)", "Cl4": "1 Fe at 2.22 Å and 2 Cs at 3.62 and 3.70 Å"}, "lowest_mixture_of_other_formulas": [{"formula": "Cs3Fe2Cl9", "space_group": "P6_3/mmc", "share_of_atoms": 0.389, "formation_energy_eV_per_atom": -1.696, "structure_is_from": "the Materials Project"}, {"formula": "FeCl2", "space_group": "C2/m", "share_of_atoms": 0.25, "formation_energy_eV_per_atom": -1.217, "structure_is_from": "the Materials Project"}, {"formula": "PbCl2", "space_group": "Pnma", "share_of_atoms": 0.25, "formation_energy_eV_per_atom": -1.389, "structure_is_from": "the Materials Project"}, {"formula": "FeCl3", "space_group": "R-3", "share_of_atoms": 0.111, "formation_energy_eV_per_atom": -1.054, "structure_is_from": "the Materials Project"}], "energy_above_that_mixture_meV_per_atom": 102}, "notes_on_the_results": {"notes": ["The crystal's relaxation began in space group C2/m with 12 atoms in the primitive cell, and didn't keep that symmetry.", "Through its 6 Cl, Pb shares corners with 6 Fe. Through its 4 Cl, Fe shares corners with 3 Pb. That count leaves out Cs.", "The magnetic order is undecided, since an order that lay near or below parallel spins in rougher runs has no final run on this structure.", "Occupations of the d shells' natural orbitals, out of 1 for each spin, with U = 2.5 eV on Fe: Fe, majority 1.00 × 4, 0.99 and minority 0.60, 0.18, 0.14, 0.11, 0.08.", "The electrons with a U may settle in several states, and this is the lowest that a search found in this cell. The orbitals with a U have less symmetry than the starting structure, and the atoms were free to follow.", "Its Fermi level lies about 0.2 eV above a gap of about 1.1 eV, with 1 electron between them for every 12 atoms, and about 0.1 eV below a gap of about 1.5 eV, with 1 hole between them for every 12 atoms.", "The crystal comes out as a metal with its U, which suits insulators: a U favours moments, and an order of charges or orbitals that would open a gap can be missed."]}, "run_times": {"relaxation_and_ground_state": ["The learned potential PET-OMat, first guess at the structure, which DFT may not use (12 atoms): 8 s on 4 vCPUs (AMD EPYC).", "r²SCAN+U+rVV10 single point, 4 runs (12 atoms): from 29 s (48 k-points, light settings) to 50 s (30 k-points, spin-polarised) on 4 vCPUs (Intel Xeon), summing to 2.9 min.", "r²SCAN+U+rVV10 single point, 52 runs: from 10 s (12 atoms, 48 k-points, spin-polarised, light settings) to 5.7 min (24 atoms, 128 k-points, spin-polarised) on 16 vCPUs, summing to 37 min.", "r²SCAN+U+rVV10 search for the lowest filling of the orbitals, 3 runs (spin-polarised, light settings): from 6.1 min (12 atoms, 9 k-points) to 13 min (12 atoms, 8 k-points) on 4 vCPUs (Intel Xeon), summing to 30 min.", "r²SCAN+U+rVV10 relaxation, 4 runs (spin-polarised): from 39 s (12 atoms, 108 k-points, 2 steps) to 9.4 min (24 atoms, 60 k-points, 7 steps) on 16 vCPUs (Intel Xeon), summing to 12 min.", "r²SCAN+U+rVV10 single point, 3 runs (spin-polarised, light settings): from 2.8 min (48 atoms, 15 k-points) to 4.9 min (12 atoms, 60 k-points) on 16 vCPUs (Intel Xeon), summing to 11 min.", "r²SCAN+U+rVV10 single point with band energies, 2 runs (12 atoms, 256 k-points, spin-polarised): 53 s (bands at 56 k-points) and 66 s (bands at 346 k-points) on 16 vCPUs (Intel Xeon).", "r²SCAN+U+rVV10 single point with density of states (12 atoms, 60 k-points, 480-point k-mesh for the density of states, spin-polarised): 22 s on 16 vCPUs (Intel Xeon).", "r²SCAN+U+rVV10+SOC single point with density of states (12 atoms, 60 k-points, 480-point k-mesh for the density of states): 3.2 min on 16 vCPUs (Intel Xeon).", "Together these used 20 vCPU-hours."]}}